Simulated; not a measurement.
{"formula": "Li2Mg3PaSe6", "space_group": "C2/m", "property": "relaxed structure and formation energy", "method": {"name": "r²SCAN", "program": "dft", "known_error": "On compounds of Pa to Cm in our tests, with or without rVV10, it missed over 50 measured formation enthalpies by 0.07 to 0.08 eV per atom and 147 volumes by 2.2% on average. Its competing phases and elements may have used any of our builds. Put on one zero, their energies agreed within 0.13 meV per atom in nine of ten, but about one magnetic run in fifty ended in another state."}, "notes": ["A learned potential took the relaxation's first steps, and DFT finished it. No distortion of lower symmetry was looked for, except any that an order of spins or orbitals brings, so the crystal may be unstable against one.", "The values with spin–orbit coupling rest on a further run, with no atom moved and the spins started along c. All the others leave it out. With Pa to Cm we haven't tested the coupling's effect on the formation energy against measurement, and it can differ much between functionals and between programs.", "The hull is built from a list of measured and predicted phases of these elements, in the same method. Most of those were relaxed by a learned potential and then loosely by DFT, which in a few left the potential's cell as it was.", "In our tests the cohesive energies of Th to Cm missed by up to 1 eV per atom.", "A label such as Mg1 counts that element's sites, in the structure's order.", "The formation energy is relative to bcc Li, hcp Mg, tetragonal Pa and trigonal Se.", "Our list of phases has no other structure of this formula, so none was compared.", "Few compounds of Pa have been made, so a missing competing phase is likelier than usual.", "A partly filled 5f shell has several states in r²SCAN, and a calculation can end in one that is up to 0.1 eV per atom above the lowest, with another gap and another ranking of the magnetic orders.", "The moments on protactinium are the spins alone, without the orbital moment, which opposes the spin and is usually as large or larger. The real moments on protactinium, and their order, may be quite different, or they may vanish.", "Protactinium has no stable isotope, so this crystal is radioactive.", "Its gap is called direct or indirect in the zone of the magnetic cell, which is twice as large as the crystal's primitive cell and folds its bands. r²SCAN puts the filled 5f levels of protactinium too high and the empty ones too low, so the real gap may be much wider than r²SCAN's.", "With spin–orbit coupling a gap in r²SCAN is usually too narrow, so it needn't be nearer the real one than the gap without.", "r²SCAN can choose the wrong magnetic order, or give one to a crystal that really has none."], "caution": "Some of these results are doubtful; see the notes after them.", "structure": {"cell": {"a": 6.828, "b": 11.817, "c": 6.856, "beta": 109.53}, "sites": [["Li", "4g", 0, 0.1668, 0], ["Mg", "2c", 0, 0, 0.5], ["Mg", "4h", 0, 0.3357, 0.5], ["Pa", "2b", 0, 0.5, 0], ["Se", "4i", 0.2489, 0, 0.2572], ["Se", "8j", 0.2455, 0.168, 0.7378]], "relaxed_in": "r²SCAN", "before_relaxation": {"source": "a calculated one from the Alexandria database", "space_group": "C2/m", "cell": {"a": 6.856, "b": 11.868, "c": 6.867, "beta": 109.6}, "sites": [["Li", "4g", 0, 0.1673, 0], ["Mg", "2c", 0, 0, 0.5], ["Mg", "4h", 0, 0.3367, 0.5], ["Pa", "2b", 0, 0.5, 0], ["Se", "4i", 0.2476, 0, 0.2553], ["Se", "8j", 0.2458, 0.1683, 0.7389]]}}, "values": {"formation_energy_eV_per_atom": -1.517, "energy_above_hull_meV_per_atom": 1, "cohesive_energy_eV_per_atom": 4.0, "band_gap_eV": 1.04, "gap_is_direct": false, "least_direct_gap_eV": 1.06, "density_g_per_cm3": 5.04, "volume_Å3_per_atom": 21.73, "magnetic_order": "antiferromagnetic", "kind_of_order_is_decided_in_this_method": false, "net_moment_μB_per_formula_unit": 0.0, "formation_energy_with_spin_orbit_eV_per_atom": -1.514, "band_gap_with_spin_orbit_eV": 0.87, "dimensions_of_bonding": 3, "is_polar": false, "nearest_neighbours_Å": {"Mg–Se": 2.75, "Li–Se": 2.81, "Pa–Se": 2.84}, "neighbours": {"Li": "6 Se (2 at 2.81, 2 at 2.82 and 2 at 2.84 Å) [LiSe₆ octahedron]", "Mg1": "6 Se at 2.75 Å [MgSe₆ octahedron]", "Mg2": "6 Se at 2.75 Å [MgSe₆ octahedron]", "Pa": "6 Se (2 at 2.84 and 4 at 2.85 Å) [PaSe₆ octahedron]", "Se1": "3 Mg at 2.75 Å, 2 Li at 2.81 Å and 1 Pa at 2.84 Å", "Se2": "3 Mg at 2.75 Å, 2 Li at 2.82 and 2.84 Å and 1 Pa at 2.85 Å"}, "shortest_distances_of_other_pairs_Å": {"Mg–Mg": 3.88, "Li–Pa": 3.94, "Li–Li": 3.94, "Mg–Pa": 3.94, "Li–Mg": 3.95}, "lowest_mixture_of_other_formulas": [{"formula": "MgSe", "space_group": "P6_3mc", "share_of_atoms": 0.5, "formation_energy_eV_per_atom": -1.473, "structure_is_from": "the Materials Project"}, {"formula": "Li2PaSe3", "space_group": "Fddd", "share_of_atoms": 0.5, "formation_energy_eV_per_atom": -1.561, "structure_is_by_analogy": true}], "energy_above_that_mixture_meV_per_atom": 1}, "notes_on_the_results": {"notes": ["The lowest orders that were compared lie within 1 meV per magnetic atom of each other, so in this method the crystal would order only below about 10 K, if at all, unless other pairs of spins couple more strongly.", "Through its 6 Se, Li shares edges with 3 Li, 6 Mg and 3 Pa, and corners with 6 Mg. Through its 6 Se, each Mg shares edges with 4 Li, 6 Mg and 2 Pa, and corners with 4 Li and 2 Pa. Through its 6 Se, Pa shares edges with 6 Li and 6 Mg, and corners with 6 Mg.", "The MgSe in the mixture lies 11 meV per atom below a measured form, which is in space group Fm-3m (COD 9008673).", "The magnetic order is undecided, since the lowest states are too close to rank with confidence.", "The gap depends on the order: in r²SCAN and on the same k-points, another state, with a net moment of 1.0 μB per formula unit, has a gap that is 0.09 eV narrower.", "Its band edges weren't searched for again with spin–orbit coupling, so its gap with that may be too wide."]}, "run_times": {"relaxation_and_ground_state": ["The learned potential PET-MAD, first guess at the structure, which DFT may not use (12 atoms): 13 s on 4 vCPUs (AMD EPYC).", "r²SCAN single point, 4 runs (12 atoms): from 16 s (60 k-points, light settings) to 28 s (60 k-points, spin-polarised, light settings) on 4 vCPUs (Intel Xeon), summing to 89 s.", "r²SCAN single point, 8 runs (spin-polarised): from 7 s (24 atoms, 30 k-points, light settings) to 32 s (24 atoms, 96 k-points) on 16 vCPUs (Intel Xeon), summing to 2.5 min.", "r²SCAN relaxation (12 atoms, 80 k-points, spin-polarised, 5 steps): 16 s on 16 vCPUs (Intel Xeon).", "r²SCAN single point with band energies, 3 runs (24 atoms, spin-polarised): from 13 s (12 k-points, bands at 8 k-points) to 71 s (96 k-points, bands at 55 k-points) on 16 vCPUs, summing to 2.5 min.", "r²SCAN+SOC single point with band energies (24 atoms, 12 k-points, bands at 8 k-points): 45 s on 16 vCPUs (Intel Xeon).", "Together these used 1.7 vCPU-hours."]}}